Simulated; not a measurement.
{"formula": "Ta3V8Al", "space_group": "P3m1", "property": "relaxed structure and formation energy", "method": {"name": "r²SCAN", "program": "dft", "known_error": "On alloys and other crystals with few anions or none in our tests, it missed measured formation enthalpies by 0.05 eV per atom and volumes by 1.5% on average. Its competing phases and elements may have used any of our builds. Put on one zero, their energies agreed within 0.13 meV per atom in nine of ten, but about one magnetic run in fifty ended in another state."}, "notes": ["A learned potential took the relaxation's first steps, and DFT finished it. No distortion of lower symmetry was looked for, except any that an order of spins or orbitals brings, so the crystal may be unstable against one.", "The values with spin–orbit coupling rest on a further run, with no atom moved. All the others leave it out.", "The hull is built from a list of measured and predicted phases of these elements, in the same method. Most of those were relaxed by a learned potential and then loosely by DFT, which in a few left the potential's cell as it was.", "In our tests the cohesive energies of 22 transition metals missed by 0.4 eV per atom on average, and a compound carries its elements' errors in proportion.", "The states at the Fermi level are averaged over about 0.1 eV.", "A label such as Ta1 counts that element's sites, in the structure's order.", "The formation energy is relative to bcc Ta, bcc V and fcc Al.", "Our list of phases has no other structure of this formula, so none was compared."], "structure": {"cell": {"a": 5.006, "c": 8.148}, "sites": [["Ta", "1a", 0, 0, 0], ["Ta", "1a", 0, 0, 0.3721], ["Ta", "1b", "1/3", "2/3", 0.4964], ["V", "1c", "2/3", "1/3", 0.4374], ["V", "1c", "2/3", "1/3", 0.9396], ["V", "3d", 0.4978, 0.5022, 0.1842], ["V", "3d", 0.8371, 0.1629, 0.6845], ["Al", "1b", "1/3", "2/3", 0.8726]], "relaxed_in": "r²SCAN", "before_relaxation": {"source": "a guess, made by putting other elements into another crystal's structure, and relaxing or resizing it with learned potentials", "space_group": "P3m1", "cell": {"a": 4.991, "c": 8.203}, "sites": [["Ta", "1a", 0, 0, 0], ["Ta", "1a", 0, 0, 0.374], ["Ta", "1b", "1/3", "2/3", 0.4964], ["V", "1c", "2/3", "1/3", 0.4397], ["V", "1c", "2/3", "1/3", 0.9377], ["V", "3d", 0.4978, 0.5022, 0.1846], ["V", "3d", 0.8363, 0.1637, 0.6883], ["Al", "1b", "1/3", "2/3", 0.8725]]}}, "values": {"formation_energy_eV_per_atom": -0.071, "energy_above_hull_meV_per_atom": 111, "cohesive_energy_eV_per_atom": 5.47, "band_gap_eV": 0.0, "states_at_fermi_level_per_eV_per_atom": 1.07, "unenhanced_sommerfeld_coefficient_mJ_per_K2_per_mol_of_atoms": 2.52, "density_g_per_cm3": 9.18, "volume_Å3_per_atom": 14.74, "magnetic_order": "none", "formation_energy_with_spin_orbit_eV_per_atom": -0.074, "band_gap_with_spin_orbit_eV": 0.0, "states_at_fermi_level_with_spin_orbit_per_eV_per_atom": 1.06, "dimensions_of_bonding": 3, "is_polar": true, "nearest_neighbours_Å": {"V–V": 2.45, "Ta–V": 2.91, "V–Al": 2.91}, "neighbours": {"Ta1": "12 V (6 at 2.92 and 6 at 2.93 Å), 1 Ta at 3.03 Å and 3 Al at 3.07 Å", "Ta2": "12 V (3 at 2.91, 6 at 2.93 and 3 at 2.94 Å) and 4 Ta (1 at 3.03 and 3 at 3.06 Å)", "Ta3": "12 V (3 at 2.92, 3 at 2.93 and 6 at 2.94 Å), 3 Ta at 3.06 Å and 1 Al at 3.07 Å", "V1": "6 V (3 at 2.50 and 3 at 2.53 Å) and 6 Ta (3 at 2.93 and 3 at 2.94 Å) [icosahedron]", "V2": "6 V (3 at 2.47 and 3 at 2.55 Å), 3 Ta at 2.93 Å and 3 Al at 2.94 Å [icosahedron]", "V3": "6 V (3 at 2.47, 1 at 2.53 and 2 at 2.54 Å), 1 Al at 2.91 Å and 5 Ta (3 at 2.92 and 2 at 2.93 Å) [icosahedron]", "V4": "6 V at 2.45 to 2.56 Å, 4 Ta (1 at 2.91, 1 at 2.93 and 2 at 2.94 Å) and 2 Al at 2.94 Å [icosahedron]", "Al": "12 V (3 at 2.91 and 9 at 2.94 Å) and 4 Ta at 3.07 Å"}, "lowest_mixture_of_other_formulas": [{"formula": "TaV2", "space_group": "P6_3/mmc", "share_of_atoms": 0.679, "formation_energy_eV_per_atom": -0.136, "structure_is_by_analogy": true}, {"formula": "V3Al", "space_group": "Fm-3m", "share_of_atoms": 0.286, "formation_energy_eV_per_atom": -0.278, "structure_is_from": "our own calculations"}, {"formula": "Ta2Al", "space_group": "P4_2/mnm", "share_of_atoms": 0.036, "formation_energy_eV_per_atom": -0.302, "structure_is_from": "the Materials Project"}], "energy_above_that_mixture_meV_per_atom": 111}, "notes_on_the_results": {"notes": ["The TaV₂ in the mixture lies 15 meV per atom below a measured form, which is in space group Fd-3m (COD 1527465).", "The relaxed crystal is itself among the listed phases, one built by analogy with a form of Ta₃Mn₈Al.", "No lower state came from starting with parallel or opposed spins."]}, "run_times": {"relaxation_and_ground_state": ["The learned potential PET-OMat, first guess at the structure, which DFT may not use (12 atoms): 11 s on 4 vCPUs (Intel Xeon).", "r²SCAN single point, 14 runs (12 atoms): from 17 s (288 k-points, light settings) to 72 s (240 k-points, spin-polarised, light settings) on 4 vCPUs (Intel Xeon), summing to 9.5 min.", "r²SCAN single point, 5 runs (spin-polarised, light settings): from 25 s (12 atoms, 240 k-points) to 75 s (24 atoms, 144 k-points) on 16 vCPUs (Intel Xeon), summing to 3.8 min.", "r²SCAN relaxation (12 atoms, 288 k-points, 6 steps): 20 s on 16 vCPUs (Intel Xeon).", "r²SCAN single point with band energies (12 atoms, 288 k-points, bands at 173 k-points): 17 s on 16 vCPUs (Intel Xeon).", "r²SCAN single point with density of states (12 atoms, 144 k-points, 1,152-point k-mesh for the density of states): 13 s on 16 vCPUs (Intel Xeon).", "r²SCAN+SOC single point with density of states (12 atoms, 144 k-points, 1,152-point k-mesh for the density of states): 31 s on 16 vCPUs (Intel Xeon).", "Together these used 2.0 vCPU-hours."]}}